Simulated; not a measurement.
{"formula": "Ba2MgAgAu", "space_group": "P4/nmm", "property": "Mössbauer parameters", "of": {"nucleus": "197Au"}, "method": {"name": "r²SCAN", "program": "dft", "known_error": "Those of linear gold(I) were 11 to 38% too small, and those of square-planar gold(III) up to 1.9 mm/s off, most of all where the measured one is near zero."}, "notes": ["Spin–orbit coupling is left out, which can move the gradients at and beside Au. In our tests it moved some heavy elements' by next to nothing, and Bi's in Bi₂Se₃ by over half.", "The line was fitted to shifts from −1.47 to +2.45 mm/s, so one outside that range may be further off."], "structure": {"origin_choice": 2, "cell": {"a": 4.674, "c": 15.936}, "sites": [["Ba", "2c", 0.25, 0.25, 0.1887], ["Ba", "2c", 0.25, 0.25, 0.6015], ["Mg", "2a", 0.75, 0.25, 0], ["Ag", "2c", 0.25, 0.25, 0.8978], ["Au", "2c", 0.25, 0.25, 0.3947]], "relaxed_in": "r²SCAN", "starting_structure": "a calculated one from the Alexandria database"}, "values": {"sites": {"Au": {"isomer_shift_mm_per_s": null, "quadrupole_splitting_mm_per_s": 0.34, "Vzz_1e21_V_per_m2": 3.17, "asymmetry": 0, "Vzz_axis": "along c (towards a neighbouring Ba)"}}}, "ground_state": {"method": "r²SCAN", "program": "dft", "energy_above_hull_meV_per_atom": 34, "magnetic_order": "none"}, "notes_on_the_results": {"notes": ["The parameters are for atoms at rest. Velocities are for the γ ray of 77.3 keV. The splitting has the sign of eQVzz, for the ground level's tabulated quadrupole moment Q of +547 mb (Stone, IAEA, INDC(NDS)-0833, 2021).", "At Au the isomer shift comes out as +8.82 mm/s.", "At Au, a coarser mesh of k-points changes the quadrupole splitting by 0.03 mm/s.", "By Löwdin's projections in the DFT code, Au's d orbitals hold 9.72 electrons, and dxy + dx²−y² − (dxz + dyz)/2 − dz² is 0.00, with z along the axis of Vzz. These counts move charge from anions to cations, so they compare only between sites with like neighbours, and to about 0.03 electron. A positive imbalance makes Vzz more positive, but uneven p orbitals, which aren't counted, often outweigh it.", "The isomer shift is against a source in Pt, from the density at the nucleus by a straight line that is fitted to the measured shifts of 12 sites. It misses those by nearly a fifth of their range, so the shift isn't given as a value."]}, "run_times": {"this_property": ["r²SCAN single point with electric field gradients (10 atoms, 1,176 k-points): 2.9 min on 4 vCPUs (Intel Xeon).", "r²SCAN single point with electric field gradients on a coarser k-mesh as a check (10 atoms, 588 k-points): 57 s on 4 vCPUs (Intel Xeon).", "r²SCAN single point (10 atoms, 256 k-points): 24 s on 4 vCPUs (AMD EPYC).", "Together these used 17 vCPU-minutes."]}}